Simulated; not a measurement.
{"formula": "Y2Mg2Fe", "space_group": "I4/mmm", "property": "magnetic moments under pressure", "method": {"name": "r²SCAN, from cells of slightly less and more volume with the shape and atoms relaxed, at 0 K", "program": "dft", "known_error": "In our tests of r²SCAN on three strongly magnetic metals, the net moment's fall with pressure was within 12% of the measured one in two of them, but three times too small in YFe₂, and in 29 crystals whose d ln m/d ln V was 1 or more, another meta-GGA found no magnetic order in half, and typically differed by a factor of two in the rest."}, "notes": ["The remaining notes are on the crystal's structure and ground state.", "r²SCAN puts the magnetic metals Cr, Fe and Co too low in energy beside many of their compounds, so one that has been made can seem unstable, most of all where that element is among its competing phases.", "r²SCAN can give a metal moments that are too large, or that the real one lacks, and can choose the wrong order."], "caution": "Some of these results are doubtful; see the notes after them.", "structure": {"cell": {"a": 3.452, "c": 20.279}, "sites": [["Y", "4e", 0, 0, 0.4148], ["Mg", "4e", 0, 0, 0.2034], ["Fe", "2a", 0, 0, 0]], "relaxed_in": "r²SCAN", "starting_structure": "a guess, made by putting other elements into a known structure and scaling its cell"}, "values": {"log_moment_slope_with_log_volume": 0.61, "hydrostatic_bulk_modulus_GPa": 48.6}, "ground_state": {"method": "r²SCAN", "program": "dft", "energy_above_hull_meV_per_atom": 112, "magnetic_order": "antiferromagnetic"}, "notes_on_the_results": {"notes": ["With 2% less and more volume (steps of 0.02 in ln V), and the shape and atoms relaxed, in the same magnetic order, the pressure changes by +1.01 and −0.93 GPa, which is a bulk modulus of 48.6 GPa. Each 1% of volume changes a by 0.30% and c by 0.41%.", "The integral of the spin density's size, which is 0.75 μB per atom, changes by −1.24% when squeezed and by +1.18% when stretched, so d ln m/d ln V is 0.61.", "Its elastic constants didn't settle whether the structure is mechanically stable, and these results are for it with its symmetry kept."]}, "run_times": {"this_property": ["r²SCAN relaxation in a fixed cell, 5 runs (10 atoms, 392 k-points, spin-polarised): from 9 s (2 steps) to 23 s (4 steps) on 16 vCPUs (AMD EPYC), summing to 80 s."]}}